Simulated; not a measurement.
{"formula": "Li2BaPaF8", "space_group": "I-4", "property": "band gap", "method": {"name": "HSE06, without phonons or spin–orbit coupling", "program": "dft", "known_error": "We have no test on such magnets, and in our tests on four magnetic dioxides of actinides HSE06 missed the measured gap by 0.3 eV on average."}, "notes": ["Spin–orbit coupling, which is left out, splits a partly filled f shell, and may change this gap markedly.", "The remaining notes are on the crystal's structure and ground state.", "Few compounds of Pa have been made, so a missing competing phase is likelier than usual.", "A partly filled 5f shell has several states in r²SCAN, and a calculation can end in one that is up to 0.1 eV per atom above the lowest, with another gap and another ranking of the magnetic orders.", "r²SCAN puts the filled 5f levels of protactinium too high and the empty ones too low, so the real gap may be much wider than r²SCAN's, as it was by 1.5 to 2 eV in our tests of three dioxides.", "r²SCAN can choose the wrong magnetic order, or give one to a crystal that really has none."], "caution": "The crystal's structure or ground state is in some doubt; see the notes after the results.", "values": {"band_gap_eV": 3.36, "gap_type": "direct", "valence_top_at": "Γ", "conduction_bottom_at": "Γ", "least_direct_gap_eV": 3.36, "band_gap_with_spin_orbit_eV": null, "sizes_of_the_largest_moments_within_atomic_spheres_μB": {"Pa": 0.82}}, "structure": {"cell": {"a": 5.344, "c": 11.997}, "sites": [["Li", "2a", 0, 0, 0], ["Li", "2c", 0, 0.5, 0.25], ["Ba", "2b", 0, 0, 0.5], ["Pa", "2d", 0, 0.5, 0.75], ["F", "8g", 0.1178, 0.2705, 0.9105], ["F", "8g", 0.162, 0.7817, 0.3115]], "relaxed_in": "r²SCAN", "starting_structure": "a calculated one from the Alexandria database"}, "ground_state": {"method": "r²SCAN", "program": "dft", "energy_above_hull_meV_per_atom": 24, "band_gap_eV": 1.03, "band_gap_with_spin_orbit_eV": 0.89, "magnetic_order": "ferromagnetic", "kind_of_order_is_decided_in_this_method": false}, "notes_on_the_results": {"notes": ["Both edges belong to the majority spin.", "HSE06 with spin–orbit coupling isn't set up here for magnets. The change that the coupling makes in r²SCAN would leave a gap of 3.21 eV, but what it does to this partly filled shell there needn't hold in HSE06.", "The remaining notes are on the crystal's structure and ground state.", "The ground state's moments on protactinium are the spins alone, without the orbital moments that spin–orbit coupling brings. The real moments on protactinium, and their order, may be quite different, or they may vanish.", "The magnetic order is undecided, since the lowest states are too close to rank with confidence."]}, "run_times": {"this_property": ["HSE06 single point, 2 runs (12 atoms, 4×4×4 k-mesh, spin-polarised): 57 to 83 s each on 16 vCPUs (Intel Xeon).", "PBEsol+U single point, 2 runs (12 atoms, 16 k-points, spin-polarised): 9 s each on 4 vCPUs (Intel Xeon).", "PBEsol+U search for the lowest filling of the orbitals (12 atoms, 16 k-points, spin-polarised, light settings): 24 s on 4 vCPUs (Intel Xeon).", "Together these used 40 vCPU-minutes."]}}